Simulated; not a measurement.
{"formula": "TbV4Fe8", "space_group": "I4/mmm", "property": "relaxed structure and formation energy", "method": {"name": "r²SCAN", "program": "our DFT code", "known_error": "On magnetic metals in our tests, it missed measured formation enthalpies by 0.08 eV per atom and volumes by 2% on average. Its competing phases and elements may have used one too. Put on one zero, their energies agreed within 0.13 meV per atom in nine of ten, but about one magnetic run in fifty ended in another state."}, "notes": ["A learned potential took the relaxation's first steps, and DFT finished it. No distortion of lower symmetry was looked for, except any that an order of spins or orbitals brings, so the crystal may be unstable against one.", "The hull is built from a list of measured and predicted phases of these elements, in the same method. Most of those were relaxed by a learned potential and then loosely by DFT, which in a few left the potential's cell as it was.", "The states at the Fermi level are averaged over about 0.1 eV.", "A label such as Fe1 counts that element's sites, in the structure's order.", "Our list of phases has no other structure of this formula, so none was compared.", "Tb is calculated as trivalent, with its 4f electrons held in the core, so their moment and levels are left out. Its PAW file is pslibrary's, regenerated with an added f projector that was set by agreement with VASP.", "Holding 4f in the core leaves false steps in formation energy from one lanthanide to the next. The energy above the hull mostly cancels these steps. r²SCAN puts the magnetic metals Cr, Fe and Co too low in energy beside many of their compounds, so one that has been made can seem unstable, most of all where that element is among its competing phases. In our tests, the formation energies of CoSb, Co₂P, Zr₂Co, HfCo₂, FeGe, FeSi and Cr₃Si lay about 0.1 to 0.2 eV per atom above measured ones, but those of Pt's alloys with Cr or Fe (CrPt₃, FePt, FePt₃ and Fe₃Pt) lay about as far below. A frozen 4f shell overstates the lanthanides' contraction. In our r²SCAN tests against measured cells, insulators' volumes were typically 2% too large with Pr or Nd and 1 to 2% too small with Dy to Tm, against 0.5% too large with Y, La or Lu.", "r²SCAN can give a metal moments that are too large, or that the real one lacks, and can choose the wrong order."], "values": {"formation_energy_eV_per_atom": -0.04, "energy_above_hull_meV_per_atom": 76, "band_gap_eV": 0.0, "states_at_fermi_level_per_eV_per_atom": 0.54, "unenhanced_sommerfeld_coefficient_mJ_per_K2_per_mol_of_atoms": 1.27, "density_g_per_cm3": 7.63, "volume_Å3_per_atom": 13.55, "magnetic_order_without_4f_moments": "ferrimagnetic", "kind_of_order_is_decided_in_this_method": true, "net_moment_without_4f_moments_μB_per_formula_unit": 11.06, "dimensions_of_bonding": 3, "is_polar": false, "nearest_neighbours_Å": {"Fe–Fe": 2.37, "V–V": 2.45, "Tb–Fe": 3.08}, "neighbours": {"Tb": "16 Fe (8 at 3.08 and 8 at 3.27 Å) and 4 V at 3.09 Å", "V": "5 V (1 at 2.45 and 4 at 2.94 Å), 8 Fe (6 at 2.63 and 2 at 2.65 Å) and 1 Tb at 3.09 Å", "Fe1": "6 Fe (2 at 2.37 and 4 at 2.47 Å), 4 V at 2.63 Å and 2 Tb at 3.27 Å [icosahedron]", "Fe2": "6 Fe (4 at 2.47 and 2 at 2.77 Å), 4 V (2 at 2.63 and 2 at 2.65 Å) and 2 Tb at 3.08 Å [distorted icosahedron]"}, "lowest_mixture_of_other_formulas": [{"formula": "VFe2", "space_group": "I4/mmm", "share_of_atoms": 0.923, "formation_energy_eV_per_atom": -0.127, "structure_is_by_analogy": true}, {"formula": "Tb", "share_of_atoms": 0.077}], "energy_above_that_mixture_meV_per_atom": 76}, "structure": {"cell": {"a": 8.618, "c": 4.745}, "sites": [["Tb", "2a", 0, 0, 0], ["V", "8i", 0.3581, 0, 0], ["Fe", "8f", 0.25, 0.25, 0.25], ["Fe", "8j", 0.2727, 0.5, 0]], "relaxed_in": "r²SCAN", "before_relaxation": {"source": "a calculated one from the Materials Project", "space_group": "I4/mmm", "cell": {"a": 8.494, "c": 4.712}, "sites": [["Tb", "2a", 0, 0, 0], ["V", "8i", 0.3567, 0, 0], ["Fe", "8f", 0.25, 0.25, 0.25], ["Fe", "8j", 0.2726, 0.5, 0]]}}, "notes_on_the_results": {"notes": ["The formation energy is relative to hcp Tb (taken without spin, though weak 5d moments would lower it by about 20 meV per atom), bcc V and ferromagnetic bcc Fe.", "The relaxed crystal is itself among the listed phases, one from the Materials Project, and the Materials Project or the COD lists a sample in its space group."]}, "run_times": {"relaxation_and_ground_state": ["The learned potential PET-OMat, first guess at the structure, which DFT may not use (13 atoms): 12 s on 4 vCPUs (Intel Xeon).", "Our DFT code, r²SCAN single point, 3 runs (13 atoms, spin-polarised): from 58 s (81 k-points) to 1.9 min (256 k-points, light settings) on 4 vCPUs (AMD EPYC), summing to 4.6 min.", "Our DFT code, r²SCAN single point, 37 runs (spin-polarised, light settings): from 54 s to 15 min (both of those: 13 atoms, 320 k-points) on 16 vCPUs (AMD EPYC), summing to 2.7 h.", "Our DFT code, r²SCAN single point (13 atoms, 320 k-points, spin-polarised, light settings): 6.5 min on 32 vCPUs (AMD EPYC).", "Our DFT code, r²SCAN relaxation, 2 runs (13 atoms, 256 k-points, spin-polarised): 23 s (7 steps) and 29 s (6 steps) on 16 vCPUs (AMD EPYC).", "Our DFT code, r²SCAN single point, 6 runs (13 atoms, light settings): from 15 s (320 k-points) to 33 s (256 k-points, spin-polarised) on 4 vCPUs (AMD EPYC), summing to 2.5 min.", "Our DFT code, r²SCAN single point, 10 runs (spin-polarised): from 16 s (13 atoms, 320 k-points, light settings) to 51 s (26 atoms, 160 k-points, light settings) on 16 vCPUs (AMD EPYC), summing to 4.3 min.", "Our DFT code, r²SCAN single point, with its SCF unconverged (13 atoms, 320 k-points, spin-polarised, light settings): 5.5 min on 4 vCPUs (AMD EPYC).", "Our DFT code, r²SCAN single point with band energies (13 atoms, 648 k-points, bands at 140 k-points, spin-polarised): 31 s on 16 vCPUs (AMD EPYC).", "Together these used 49 vCPU-hours."]}}